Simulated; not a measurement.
{"formula": "SnS", "space_group": "Pnma", "property": "an error bar on a formation energy", "method": {"name": "BEEF-vdW's ensemble, starting from the crystal as relaxed in r²SCAN+rVV10", "program": "VASP 6.6.1", "settings": {"compare": "elements"}, "run_in": "BEEF-vdW", "as_run": ["Energies in BEEF-vdW, by VASP. Each spread is one standard deviation over its ensemble of functionals, with the structures and densities held.", "The crystal was relaxed again in BEEF-vdW, and its volume grew by 10.4%."], "by_quantity": ["formation energy: BEEF-vdW, with its ensemble's spread"], "in_general": "The crystal, its elements and competing phases are relaxed in BEEF-vdW, a trained functional with an ensemble of variants (Wellendorff et al., 2012). Of our 124 nonmagnetic compounds, 65% had a measured enthalpy within one spread. BEEF-vdW's formation enthalpies were 0.18 eV per atom too shallow for insulators, 0.12 for carbides, nitrides and borides, and about right for intermetallics. The spread misses errors that all variants share, as in NiO. VASP gives the energies, their parts, forces and stresses, and ASE makes the ensemble's members from the parts. Our own scripts step the structures to their minima, take differences between phases, and work out the members' spread and shares."}, "notes": ["Energies in BEEF-vdW, by VASP. Each spread is one standard deviation over its ensemble of functionals, with the structures and densities held.", "It wasn't set against any competing phase."], "caution": "Some of these results are doubtful; see the notes after them.", "structure": {"cell": {"a": 11.177, "b": 3.956, "c": 4.444}, "sites": [["Sn", "4c", 0.1186, 0.25, 0.1289], ["S", "4c", 0.3501, 0.25, 0.0154]], "relaxed_in": "r²SCAN+rVV10", "starting_structure": "a measured one from the Crystallography Open Database"}, "values": {"formation_energy_in_BEEF-vdW_in_eV_per_atom": "-0.503 (relaxed again to a volume 10% larger than its ground state's)", "spread_of_the_formation_energy_over_BEEF-vdW's_ensemble_in_eV_per_atom": "0.086 (relaxed again to a volume 10% larger than its ground state's)"}, "notes_on_the_results": {"notes": ["The crystal was relaxed again in BEEF-vdW, and its volume grew by 10.4%.", "Formation energy: −0.503 eV per atom, with a spread of 0.086, from grey Sn (space group Fd-3m) and orthorhombic S₈ (space group Fddd).", "In BEEF-vdW the crystal relaxed again to a volume 10% larger than its ground state's. So a difference from a value for the ground state's structure may be partly the structure's."], "on_the_method": {"uncertainty_of_the_calculation": {"formation energy": "0.09 eV per atom"}}}, "run_times": {"this_calculation": ["VASP, BEEF-vdW single point (8 atoms, 24 k-points, light settings): 21 s on 16 vCPUs (Intel Xeon).", "The learned potential PET-OMat, finite-difference Hessian to precondition DFT's relaxation, 2 runs (8 atoms): 10 to 13 s each on 4 vCPUs (Intel Xeon).", "VASP, BEEF-vdW relaxation, 2 runs (8 atoms): 2.3 min (100 k-points, 3 steps) and 2.7 min (60 k-points, 5 steps) on 16 vCPUs.", "VASP, BEEF-vdW single point with its error ensemble, 2 runs: 30 s (2 atoms, 11×11×11 k-mesh) and 49 s (8 atoms, 100 k-points) on 16 vCPUs.", "VASP, BEEF-vdW single point with its error ensemble (32 atoms, 32 k-points): 2.8 min on 32 vCPUs (AMD EPYC).", "Together these used 3.3 vCPU-hours."]}}